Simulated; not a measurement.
{"series": "Core levels after adsorption of C2H4 on the metals, nitrides and oxides that meet in selective deposition", "what_changes": "the surface", "about": "These values are gathered from the members' own records, and the series may have further members that aren't given here. A pair of members is compared in the methods that have both. The methods disagree on it if two put it in opposite orders, each by more than any stated margin, and it's otherwise too close to tell if one is within that margin. Signs are counted likewise. A percentage is null where the mean size is within the margin. Agreement between methods doesn't show that they're right.", "quantities": [{"quantity": "C 1s binding energy from the Fermi level, in eV", "methods_and_checks": ["Plane-wave PAW DFT in VASP 6.6.1, as the difference of total energies with and without a core hole, corrected on a surface for the hole's periodic images. Each functional takes the same structure, which r²SCAN+rVV10 in our DFT code relaxed, mostly from a learned potential's proposal. Each element's binding energies are tied to one measured line, so the functionals' agreement on their size shows little, and it's their changes between members that test them. The runs have a frozen core, and on our test molecules r²SCAN's 2p shifts of Al, Si, P and S were on average 6 to 7% larger than all-electron PySCF's, by up to 0.6 eV, and some metals' were off by as large a share or more. A small shift whose initial- and final-state parts nearly cancel can be off by a larger one. A member with unlike atoms of an element gives the sort that its note names. Unless the quantity names an element, that atom can be of another element from one member to the next, as the one that binds comes first. Outside metals each face has its own zero, its vacuum level, so a change of binding energy between faces includes that of their potentials, and spectra wouldn't show it as it stands. Members can differ in their site and coverage, and their own records have the known errors."], "members": [{"member": "bare Cu(111)", "note": "1s of C in C2H4, bonded to 2 H and C, and to Cu of the surface", "r²SCAN": 284.0, "RPBE": 283.99, "PBEsol": 284.04}, {"member": "bare Co(0001)", "note": "1s of C in C2H4, bonded to 2 H and C, and to 2 Co of the surface", "r²SCAN": 284.03, "RPBE": 284.16, "PBEsol": 284.24}, {"member": "bare Ru(0001)", "note": "1s of C in C2H4, bonded to 2 H and C, and to 2 Ru of the surface", "r²SCAN": 284.29, "RPBE": 284.33, "PBEsol": 284.4}, {"member": "Ru(0001), with a quarter layer of O in hcp hollows (2×2)", "note": "1s of C in C2H4, bonded to 2 H and C, and to Ru of the surface", "r²SCAN": 283.49, "RPBE": 283.54, "PBEsol": 283.59}, {"member": "bare Mo(110)", "note": "1s of C in C2H4, bonded to 2 H and C, and to 3 Mo of the surface", "r²SCAN": 284.31, "RPBE": 284.38, "PBEsol": 284.47}, {"member": "Mo(110), with half a layer of O in threefold hollows (2×1)", "note": "1s of C in C2H4, bonded to 2 H and C, and to 3 Mo of the surface", "r²SCAN": 283.97, "RPBE": 284.05, "PBEsol": 284.16}, {"member": "bare W(110)", "note": "1s of C in C2H4, bonded to 2 H and C, and to 3 W of the surface; its sort is unchecked against measurements", "r²SCAN": 284.54, "RPBE": 284.62, "PBEsol": 284.71}, {"member": "bare TiN(100)", "note": "1s of C in C2H4, bonded to 2 H and C, and to Ti of the surface; its sort is unchecked against measurements", "r²SCAN": 284.68, "RPBE": 284.59, "PBEsol": 284.66}], "agreement": {"margin": 0.1, "all methods": {"on_each_member's_sign": {"agree": 8, "disagree": 0}, "on_each_pair's_order": {"agree": 23, "disagree": 0, "too_close_to_tell": 5}}, "RPBE against r²SCAN": {"on_each_member's_sign": {"agree": 8, "disagree": 0}, "on_each_pair's_order": {"agree": 23, "disagree": 0, "too_close_to_tell": 5}, "mean_difference": 0.0437, "mean_absolute_difference_as_percent_of_the_mean_size": 0.0, "mean_absolute_difference_in_changes_between_members_as_percent_of_their_mean_size": 17.2}, "PBEsol against r²SCAN": {"on_each_member's_sign": {"agree": 8, "disagree": 0}, "on_each_pair's_order": {"agree": 23, "disagree": 0, "too_close_to_tell": 5}, "mean_difference": 0.12, "mean_absolute_difference_as_percent_of_the_mean_size": 0.0, "mean_absolute_difference_in_changes_between_members_as_percent_of_their_mean_size": 21.2}}}, {"quantity": "shift from free C2H4's C bonded to 2 H and C, in eV", "methods_and_checks": ["Plane-wave PAW DFT in VASP 6.6.1, as the difference of total energies with and without a core hole, corrected on a surface for the hole's periodic images. Each functional takes the same structure, which r²SCAN+rVV10 in our DFT code relaxed, mostly from a learned potential's proposal. Each element's binding energies are tied to one measured line, so the functionals' agreement on their size shows little, and it's their changes between members that test them. The runs have a frozen core, and on our test molecules r²SCAN's 2p shifts of Al, Si, P and S were on average 6 to 7% larger than all-electron PySCF's, by up to 0.6 eV, and some metals' were off by as large a share or more. A small shift whose initial- and final-state parts nearly cancel can be off by a larger one. A member with unlike atoms of an element gives the sort that its note names. Unless the quantity names an element, that atom can be of another element from one member to the next, as the one that binds comes first. Outside metals each face has its own zero, its vacuum level, so a change of binding energy between faces includes that of their potentials, and spectra wouldn't show it as it stands. Members can differ in their site and coverage, and their own records have the known errors."], "members": [{"member": "bare Cu(111)", "note": "1s of C in C2H4, bonded to 2 H and C, and to Cu of the surface; counted from free C2H4's C bonded to 2 H and C", "r²SCAN": -1.98, "RPBE": -2.21, "PBEsol": -1.97}, {"member": "bare Co(0001)", "note": "1s of C in C2H4, bonded to 2 H and C, and to 2 Co of the surface; counted from free C2H4's C bonded to 2 H and C", "r²SCAN": -1.78, "RPBE": -1.87, "PBEsol": -1.59}, {"member": "bare Ru(0001)", "note": "1s of C in C2H4, bonded to 2 H and C, and to 2 Ru of the surface; counted from free C2H4's C bonded to 2 H and C", "r²SCAN": -1.49, "RPBE": -1.61, "PBEsol": -1.35}, {"member": "Ru(0001), with a quarter layer of O in hcp hollows (2×2)", "note": "1s of C in C2H4, bonded to 2 H and C, and to Ru of the surface; counted from free C2H4's C bonded to 2 H and C", "r²SCAN": -2.13, "RPBE": -2.25, "PBEsol": -2.04}, {"member": "bare Mo(110)", "note": "1s of C in C2H4, bonded to 2 H and C, and to 3 Mo of the surface; counted from free C2H4's C bonded to 2 H and C", "r²SCAN": -1.89, "RPBE": -1.98, "PBEsol": -1.71}, {"member": "Mo(110), with half a layer of O in threefold hollows (2×1)", "note": "1s of C in C2H4, bonded to 2 H and C, and to 3 Mo of the surface; counted from free C2H4's C bonded to 2 H and C", "r²SCAN": -1.77, "RPBE": -1.85, "PBEsol": -1.62}, {"member": "bare W(110)", "note": "1s of C in C2H4, bonded to 2 H and C, and to 3 W of the surface; counted from free C2H4's C bonded to 2 H and C; its sort is unchecked against measurements", "r²SCAN": -1.37, "RPBE": -1.51, "PBEsol": -1.3}, {"member": "bare TiN(100)", "note": "1s of C in C2H4, bonded to 2 H and C, and to Ti of the surface; counted from free C2H4's C bonded to 2 H and C; its sort is unchecked against measurements", "r²SCAN": -3.45, "RPBE": -3.59, "PBEsol": -3.37}], "agreement": {"margin": 0.1, "all methods": {"on_each_member's_sign": {"agree": 8, "disagree": 0}, "on_each_pair's_order": {"agree": 23, "disagree": 0, "too_close_to_tell": 5}}, "RPBE against r²SCAN": {"on_each_member's_sign": {"agree": 8, "disagree": 0}, "on_each_pair's_order": {"agree": 24, "disagree": 0, "too_close_to_tell": 4}, "mean_difference": -0.126, "mean_absolute_difference_as_percent_of_the_mean_size": 6.4, "mean_absolute_difference_in_changes_between_members_as_percent_of_their_mean_size": 7.8}, "PBEsol against r²SCAN": {"on_each_member's_sign": {"agree": 8, "disagree": 0}, "on_each_pair's_order": {"agree": 23, "disagree": 0, "too_close_to_tell": 5}, "mean_difference": 0.114, "mean_absolute_difference_as_percent_of_the_mean_size": 5.7, "mean_absolute_difference_in_changes_between_members_as_percent_of_their_mean_size": 11.2}}}, {"quantity": "shift from the substrate's own line, of a surface atom that the species has changed, in eV", "methods_and_checks": ["Plane-wave PAW DFT in VASP 6.6.1, as the difference of total energies with and without a core hole, corrected on a surface for the hole's periodic images. Each functional takes the same structure, which r²SCAN+rVV10 in our DFT code relaxed, mostly from a learned potential's proposal. Each element's binding energies are tied to one measured line, so the functionals' agreement on their size shows little, and it's their changes between members that test them. The runs have a frozen core, and on our test molecules r²SCAN's 2p shifts of Al, Si, P and S were on average 6 to 7% larger than all-electron PySCF's, by up to 0.6 eV, and some metals' were off by as large a share or more. A small shift whose initial- and final-state parts nearly cancel can be off by a larger one. A member with unlike atoms of an element gives the sort that its note names. Unless the quantity names an element, that atom can be of another element from one member to the next, as the one that binds comes first. Outside metals each face has its own zero, its vacuum level, so a change of binding energy between faces includes that of their potentials, and spectra wouldn't show it as it stands. Members can differ in their site and coverage, and their own records have the known errors."], "members": [{"member": "bare Cu(111)", "note": "2p3/2 of surface Cu bonded to 9 Cu, and to 2 C of the species", "r²SCAN": 0.21, "RPBE": 0.2, "PBEsol": 0.2}, {"member": "bare Co(0001)", "note": "2p3/2 of surface Co bonded to 9 Co, and to 2 C of the species; its own record has a doubt", "r²SCAN": 0.07, "RPBE": 0.03, "PBEsol": 0.01}, {"member": "bare Ru(0001)", "note": "3d5/2 of surface Ru bonded to 9 Ru, and to 2 C of the species", "r²SCAN": -0.12, "RPBE": -0.12, "PBEsol": -0.11}, {"member": "Ru(0001), with a quarter layer of O in hcp hollows (2×2)", "note": "3d5/2 of surface Ru bonded to 9 Ru, and to 2 C of the species", "r²SCAN": -0.38, "RPBE": -0.34, "PBEsol": -0.33}, {"member": "bare Mo(110)", "note": "3d5/2 of surface Mo bonded to 10 Mo, and to 2 C of the species", "r²SCAN": -0.07, "RPBE": -0.09, "PBEsol": -0.1}, {"member": "Mo(110), with half a layer of O in threefold hollows (2×1)", "note": "3d5/2 of surface Mo bonded to O and 10 Mo, and to 2 C of the species", "r²SCAN": 0.17, "RPBE": 0.14, "PBEsol": 0.13}, {"member": "bare W(110)", "note": "4f7/2 of surface W bonded to 10 W, and to 2 C of the species; its sort is unchecked against measurements", "r²SCAN": -0.08, "RPBE": -0.08, "PBEsol": -0.08}, {"member": "bare TiN(100)", "note": "2p3/2 of surface Ti bonded to 5 N, and to 2 C of the species; its sort is unchecked against measurements", "r²SCAN": 0.06, "RPBE": 0.05, "PBEsol": 0.05}], "agreement": {"margin": 0.1, "all methods": {"on_each_member's_sign": {"agree": 4, "disagree": 0, "too_close_to_tell": 4}, "on_each_pair's_order": {"agree": 20, "disagree": 0, "too_close_to_tell": 8}}, "RPBE against r²SCAN": {"on_each_member's_sign": {"agree": 4, "disagree": 0, "too_close_to_tell": 4}, "on_each_pair's_order": {"agree": 21, "disagree": 0, "too_close_to_tell": 7}, "mean_difference": -0.00875, "mean_absolute_difference_as_percent_of_the_mean_size": 12.9, "mean_absolute_difference_in_changes_between_members_as_percent_of_their_mean_size": 12.5}, "PBEsol against r²SCAN": {"on_each_member's_sign": {"agree": 4, "disagree": 0, "too_close_to_tell": 4}, "on_each_pair's_order": {"agree": 20, "disagree": 0, "too_close_to_tell": 8}, "mean_difference": -0.0112, "mean_absolute_difference_as_percent_of_the_mean_size": 18.1, "mean_absolute_difference_in_changes_between_members_as_percent_of_their_mean_size": 18.0}}}]}